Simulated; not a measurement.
{"formula": "KCuCl3", "space_group": "P2_1/c", "property": "effective masses", "method": {"name": "r²SCAN without spin–orbit coupling or phonons, as the bare bands' conductivity masses, averaged over each edge's carriers at 300 K", "program": "The DFT code and BoltzTraP2 26.3.1", "known_error": "We have no test on magnets or on bands as narrow as its electrons' and holes', whose masses depend strongly on the functional, and whose real carriers often hop as small polarons."}, "notes": ["A carrier's mass is the harmonic mean over directions.", "The distance to the next band is the least at one k-point, among the states within 0.1 eV of the edge.", "The moments are held in their order, which a real crystal may have lost at 300 K. Another order, even of nearly the same energy, can halve or double a heavy mass.", "Values are capped at 50 mₑ. A heavier mass is only rough, and the interpolation's noise can make it far too light.", "Coordinates of k are in the reciprocal axes of the conventional cell.", "The remaining notes are on the crystal's structure and ground state.", "r²SCAN can choose the wrong magnetic order, or give one to a crystal that really has none."], "caution": "Some of these results are doubtful; see the notes after them.", "values": {"electron_mass_mₑ": 17, "electron_masses_by_direction_mₑ": {"at 15° from [101]": 9.4, "along b": 16, "at 25° from [10−1]": "over 50"}, "electron_density_of_states_mass_mₑ": 18, "effective_density_of_conduction_states_at_300_K_per_cm3": 1.9e+21, "conduction_bottom_at": "zone-boundary point k = (0.5, 0, 0)", "distance_to_the_next_conduction_band_of_its_spin_eV": 0.0, "hole_mass_mₑ": 9.4, "hole_masses_by_direction_mₑ": {"at 20° from [101]": 5.7, "along b": 7.2, "at 21° from [10−1]": "over 50"}, "hole_density_of_states_mass_mₑ": 13, "effective_density_of_valence_states_at_300_K_per_cm3": 1.1e+21, "valence_top_at": "zone-boundary point k = (0, 0, 0.5)", "distance_to_the_next_valence_band_of_its_spin_eV": 0.0}, "structure": {"cell": {"a": 4.058, "b": 13.79, "c": 8.744, "beta": 97.35}, "sites": [["K", "4e", 0.2186, 0.1698, 0.4426], ["Cu", "4e", 0.2421, 0.5496, 0.6575], ["Cl", "4e", 0.1776, 0.0983, 0.0336], ["Cl", "4e", 0.2739, 0.6989, 0.7629], ["Cl", "4e", 0.3227, 0.5085, 0.1784]], "relaxed_in": "r²SCAN", "starting_structure": "a measured one from the Crystallography Open Database"}, "ground_state": {"method": "r²SCAN", "program": "dft", "energy_above_hull_meV_per_atom": 0, "magnetic_order": "antiferromagnetic"}, "notes_on_the_results": {"notes": ["Electrons, whose edge lies at the zone-boundary point k = (0.5, 0, 0): 9.42 mₑ at 15° from [101], 15.7 along b and 310 at 25° from [10−1], with a harmonic mean of 17.3. Their density-of-states mass, with all bands and valleys, is 17.6 mₑ. At the edge's own wavevector, the next band of its spin lies 0.06 eV higher. Among the states within 0.1 eV of the edge, that vertical distance falls to zero.", "Holes, whose edge lies at the zone-boundary point k = (0, 0, 0.5): 5.65 mₑ at 20° from [101], 7.22 along b and 190 at 21° from [10−1], with a harmonic mean of 9.35. Their density-of-states mass, with all bands and valleys, is 12.7 mₑ. At the edge's own wavevector, the next band of its spin lies 0.12 eV lower. Among the states within 0.1 eV of the edge, that vertical distance falls to zero.", "The gap of these bands, 1.30 eV, is well under HSE06's, 2.97, but HSE06 can overstate the gaps of such compounds, so either may be the nearer.", "The remaining notes are on the crystal's structure and ground state.", "Only estimates put some other structures of this formula higher, so one may still be lower. They rest partly on stored DFT results in the DFT code's r²SCAN+rVV10, shifted by a fit to the scale of the DFT code's r²SCAN, and partly on structures that a learned potential relaxed, and DFT didn't.", "Without a U, the gap in r²SCAN of a compound with moments on an open d shell can be several times too narrow."]}, "run_times": {"this_property": ["r²SCAN single point with band energies, 6 runs (20 atoms, 84 k-points, spin-polarised): from 36 s (bands at 2 k-points) to 2.6 min (bands at 320 k-points) on 16 vCPUs (AMD EPYC), summing to 10 min.", "BoltzTraP2, band interpolation and Boltzmann transport (20 atoms, 14 bands, 430 irreducible k-points): 8 s on 4 vCPUs (AMD EPYC).", "Together these used 2.7 vCPU-hours."]}}